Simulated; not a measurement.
{"formula": "Ir2S3", "space_group": "Pbcn", "property": "doping limits", "method": {"name": "r²SCAN supercells of the charged native defects, at one k-point, corrected for their size, and set against HSE06's band edges", "program": "VASP 6.6.1, with our DFT code for the band edges and the permittivity, and pydefect 0.10.1 for the correction", "known_error": "Where two crystals' limits differed by 0.75 eV or more, the one with the lower value had reached the higher measured carrier density in 26 of 26 p-type pairs, mostly against three oxides, and 36 of 47 n-type ones, and in wide gaps the limits can be too hopeful by 0.7 eV or more."}, "notes": ["The limits are from vacancies of Ir and S; interstitial Ir and S; the antisites S on Ir and Ir on S. Net charges are in brackets, with any spin. With its electrons paired, each is taken at its usual charges, or, if it has none, at growing charges of both signs, up to one that is too great for it, and beyond 4 only as far as its ions' full charges lead. Unpaired electrons are tried where one of those states has a level for them. A listed state needn't be the defect's stable one anywhere in the gap, and at a high charge may include carriers that the host traps beside it. The supercell has 80 atoms, and its images lie 12.1 Å apart. There, at one mean-value k-point, away from Γ, VASP relaxed 61 defect structures with PBEsol, and then, with r²SCAN, each defect's best at each charge that it held. A relaxation stops, often at its first step in the second functional, once it is predicted to gain under 4 meV more in the first or 8 meV in the second, and that gain is counted. One that runs out of steps may have up to 50 meV left. The size correction (after Kumagai and Oba) uses a static permittivity of 16.7 to 18.4 by axis.", "A limit is the Fermi level at which the first of these native defects costs nothing, and says nothing of whether a dopant dissolves or is shallow."], "caution": "Some of these results are doubtful; see the notes after them.", "structure": {"cell": {"a": 8.502, "b": 6.027, "c": 6.167}, "sites": [["Ir", "8d", 0.1078, 0.2493, 0.0297], ["S", "4c", 0, 0.5452, 0.25], ["S", "8d", 0.1502, 0.1093, 0.391]], "relaxed_in": "r²SCAN", "starting_structure": "a calculated one from the Materials Project"}, "values": {"host_band_gap_eV": 1.78, "p_type_limit_above_valence_band_eV": -1.21, "n_type_limit_below_conduction_band_eV": 0.16, "growth_for_these_limits": "the best for each doping"}, "ground_state": {"method": "r²SCAN", "program": "our DFT code", "energy_above_hull_meV_per_atom": 0, "magnetic_order": "none"}, "notes_on_the_results": {"notes": ["Aligned by the mean electrostatic potential, HSE06's valence-band top lies 0.42 eV below r²SCAN's, and its conduction-band bottom 0.32 eV above r²SCAN's, whose gap is 1.04 eV with the supercell's settings. These values leave out spin–orbit coupling, which narrows the ground state's gap by 0.04 eV. The chemical potentials are bounded by the crystal's competing phases, calculated in our DFT code with r²SCAN at 0 K. Any lower form of its own formula is ignored.", "p-type limit: −1.21 eV, counted from the valence-band top into the gap, and so inside the band. Only with the Fermi level there would S on Ir (3+) and Ir on S (5+) cost nothing. This is in the growth that favours p-type doping most, with chemical potentials, counted from the elements at 0 K, of −0.21 eV for Ir and −0.70 eV for S.", "In that growth, with the Fermi level at the valence-band top, the formation energies, in the order in which the donors would pin it, are 3.62 eV for S on Ir (3+), 6.03 eV for Ir on S (5+), 5.25 eV for Ir on S (4+, spin 1/2), 4.03 eV for interstitial Ir (3+), 2.72 eV for the S vacancy (2+), 4.63 eV for Ir on S (3+, spin 1), 3.25 eV for S on Ir (2+, spin 1/2), 4.25 eV for interstitial Ir (2+, spin 1/2), 2.48 eV for the S vacancy (+, spin 1/2), 2.58 eV for Ir on S (+, spin 1) and 3.04 eV for S on Ir (+). Where a defect costs more at a greater charge, by these energies it never takes that charge with the Fermi level in the gap. S on Ir (3+) has 6 S at 2.40 to 2.57 Å, where Ir had 6 S at 2.31 to 2.42 Å.", "n-type limit: 0.16 eV, counted from the conduction-band bottom into the gap. With the Fermi level there, the Ir vacancy (3−) costs nothing. By HSE06's edges that is too near the edge to tell whether n-type doping is hindered. This is in the growth that favours n-type doping most, with chemical potentials, counted from the elements at 0 K, of 0.00 eV for Ir and −0.84 eV for S, in equilibrium with elemental Ir.", "In that growth, with the Fermi level at the conduction-band bottom, the formation energies, in the order in which the acceptors would pin it, are −0.49 eV for the Ir vacancy (3−), 0.90 eV for the Ir vacancy (2−, spin 1/2), 2.46 eV for the S vacancy (3−, spin 1/2), 2.13 eV for the S vacancy (2−, spin 1), 4.17 eV for S on Ir (3−), 1.71 eV for Ir on S (−), 4.08 eV for S on Ir (2−, spin 1/2), 2.10 eV for the S vacancy (−, spin 1/2), 6.35 eV for interstitial S (2−), 4.02 eV for S on Ir (−) and 6.07 eV for interstitial S (−, spin 1/2). Where a defect costs more at a greater charge, by these energies it never takes that charge with the Fermi level in the gap. Around the Ir vacancy (3−), its 6 nearest S (at first 2.31 to 2.42 Å away) move about 0.05 Å inwards.", "Ir on S (2+) is left out, since it doesn't hold that charge here, and takes electrons from the valence band or from distant atoms. S on Ir (5−), S on Ir (4−), Ir on S (3−) and Ir on S (2−) are left out, since each doesn't hold that charge here, and gives electrons to the conduction band or to distant atoms. Whether a defect holds a charge was tested only in PBEsol or r²SCAN, so a state that is left out might be held with the Fermi level between r²SCAN's band edge and HSE06's. Both limits lie beyond r²SCAN's own band edges, so such a state could pin the Fermi level sooner. A hole or an electron in a wide orbital that is made of a band's own states is taken to move with that band's edge from r²SCAN to HSE06. The formation energies above include that change, which is 0.83 eV for the S vacancy (2+), 0.42 eV for the S vacancy (+, spin 1/2), 0.83 eV for S on Ir (3+), 0.42 eV for S on Ir (2+, spin 1/2), 0.83 eV for Ir on S (3+, spin 1), 1.67 eV for Ir on S (5+), 1.25 eV for Ir on S (4+, spin 1/2), 0.63 eV for the S vacancy (2−, spin 1), 0.32 eV for the S vacancy (−, spin 1/2), 0.95 eV for the S vacancy (3−, spin 1/2), 0.42 eV for the Ir vacancy (2−, spin 1/2), 0.63 eV for interstitial S (2−), 0.32 eV for interstitial S (−, spin 1/2), 0.63 eV for S on Ir (3−) and 0.32 eV for S on Ir (2−, spin 1/2). Far inside a band, a charge state that wasn't calculated can form first. So may one that the defect doesn't hold at the band's edge. Such a limit can therefore be too hopeful, by up to about 1 eV.", "Another form of this crystal is 1 meV per atom lower, so this one may be unstable to a distortion that this supercell can't hold.", "The remaining notes are on the crystal's structure and ground state.", "At its size, the gap in r²SCAN is typically 20 to 40% too narrow, by our tests, and can be under half the real one."]}, "run_times": {"this_property": ["Our DFT code, r²SCAN single point (20 atoms, 36 k-points): 16 s on 4 vCPUs (AMD EPYC).", "Our DFT code, HSE06 single point with band energies (20 atoms, 64 k-points, bands at 3 k-points): 4.0 min on 16 vCPUs (AMD EPYC).", "Our DFT code, r²SCAN single point with band energies (20 atoms, 64 k-points, bands at 4 k-points): 18 s on 4 vCPUs (AMD EPYC).", "Our DFT code, r²SCAN DFPT Γ-point phonons, permittivity and Born charges with their ground state (20 atoms, 72 k-points, further k-points of its own for the field's response): 2.4 min on 16 vCPUs (AMD EPYC).", "pydefect, finite-size charge corrections, 87 runs: 2 to 3 s each on 4 vCPUs, summing to 3.5 min.", "Its runs, timed or not, include those on the perfect crystal, and any on an element, but not those behind its hull of competing phases."]}}